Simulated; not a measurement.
{"formula": "Li3BaSr2BiSb2", "space_group": "Amm2", "property": "orbital make-up of the electronic states", "method": {"name": "r²SCAN+rVV10, with Löwdin's projections of the states", "program": "our DFT code", "known_error": "In our tests on 61 crystals, our DFT code and VASP agreed within 0.05 eV on a centre and 1 point on a share nine times in ten, but another choice of orbitals often changes a share by 10 to 60% of itself, and typically moves a centre by 0.1 eV, or by 0.3 for an early metal's d and 0.7 for a metal's p."}, "notes": ["Our DFT code projects the states on free atoms' orbitals, made orthogonal by Löwdin's method, and our own script averages over energy, so counts and shares are approximate.", "A shell's centre is the mean energy of the middle 80% of its filled states, over all its element's atoms, and its marks are the means around their 10% and 90% points. Its count includes its share of the bonds, so a formally empty shell has one too.", "Energies are from the valence-band top, and states are counted down to −17 eV. A shell may have gaps between its marks, so its centre is a mean and needn't be a level. Weight in a distant band can pull a mark far out, and the centre too.", "The shares of the highest filled and the lowest empty state are means over any states that are degenerate with them. Those within 0.3 eV can differ, since a flatter band nearby can outweigh that state.", "The rest of the states lies in shells that aren't named, such as most elements' outer s, or in no orbital, as between the atoms. Most metals' empty p shells aren't projected on, so their neighbours' counts and shares take in part of that weight.", "The empty d shells of Ba and Sr are projected on for the shares, and not for the counts.", "The d shells of Ba and Sr are wide enough to take in part of the neighbours' states, so their weight in the filled states can be too high.", "These states are calculated without spin–orbit coupling, which would split Ba 5p, Bi 6p and Sb 5p.", "The remaining notes are on the crystal's structure and ground state.", "Without spin–orbit coupling, the gap in r²SCAN+rVV10 of a compound of Pb, Bi or Po can be far wider than the real one, as it is in PbTe and Bi₂Te₃.", "With spin–orbit coupling a gap in r²SCAN+rVV10 is usually too narrow, so it needn't be nearer the real one than the gap without."], "structure": {"cell": {"a": 4.838, "b": 13.983, "c": 7.932}, "sites": [["Li", "2a", 0, 0, 0], ["Li", "4d", 0, 0.1228, 0.3518], ["Ba", "2b", 0.5, 0, 0.6662], ["Sr", "4e", 0.5, 0.2127, 0.0227], ["Bi", "2b", 0.5, 0, 0.2262], ["Sb", "4d", 0, 0.1726, 0.7359]], "relaxed_in": "r²SCAN+rVV10", "starting_structure": "a calculated one from the Open Quantum Materials Database"}, "values": {"filled_shells": {"Ba 5p": {"electrons_per_atom": 6.0, "centre_eV": -13.35, "lower_mark_eV": -13.4, "upper_mark_eV": -12.9}, "Bi 6s": {"electrons_per_atom": 1.8, "centre_eV": -9.92, "lower_mark_eV": -10.0, "upper_mark_eV": -9.6}, "Bi 6p": {"electrons_per_atom": 4.8, "centre_eV": -1.38, "lower_mark_eV": -2.4, "upper_mark_eV": -0.7}, "Sb 5s": {"electrons_per_atom": 1.7, "centre_eV": -8.16, "lower_mark_eV": -8.4, "upper_mark_eV": -7.6}, "Sb 5p": {"electrons_per_atom": 4.9, "centre_eV": -1.29, "lower_mark_eV": -2.4, "upper_mark_eV": -0.6}}, "shares_within_0.3_eV_of_the_valence_band_top_percent": {"Sb 5p": 53, "Bi 6p": 28, "Sr 4d": 10, "Ba 5d": 6, "the rest": 3}, "shares_within_0.3_eV_of_the_conduction_band_bottom_percent": {"Sr 4d": 47, "Ba 5d": 38, "Sb 5p": 3, "Bi 6p": 1, "the rest": 10}, "shares_of_the_highest_filled_state_percent": {"Sb 5p": 58, "Bi 6p": 30, "Sr 4d": 7, "Ba 5d": 2, "the rest": 2}, "shares_of_the_lowest_empty_state_percent": {"Sr 4d": 52, "Ba 5d": 36, "Bi 6s": 1, "Sb 5p": 1, "the rest": 11}}, "ground_state": {"method": "r²SCAN+rVV10", "program": "our DFT code", "energy_above_hull_meV_per_atom": 42, "magnetic_order": "none"}, "notes_on_the_results": {"notes": ["The highest energy at which Ba 5p holds most of the states is −13.19 eV, and the next band begins 3.10 eV above that."]}, "run_times": {"this_property": ["Our DFT code, r²SCAN+rVV10 single point with density of states, 2 runs (9 atoms, 80 k-points, 768-point k-mesh for the density of states): 35 to 50 s each on 16 vCPUs (Intel Xeon).", "Of these, the runs added for the analysis of the shells (methods run: r²SCAN+rVV10) used 9.3 vCPU-minutes.", "Of these, the runs added for the analysis of the band edges (methods run: r²SCAN+rVV10) used 13 vCPU-minutes.", "A calculation may also rest on runs that weren't added for it."]}}